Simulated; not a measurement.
{"formula": "CrHfNbO6", "space_group": "P4_2nm", "property": "lattice thermal conductivity", "of": {"temperature_K": 600}, "method": {"name": "the phonons' Boltzmann equation with three-phonon, four-phonon and isotope scattering but none by spins, and wave-like tunnelling between branches, on forces from r²SCAN+U", "program": "The DFT code, phono3py 4.13 and FourPhonon 1.3, with our own scripts for the force constants", "known_error": "In our test of r²SCAN near 300 K on 7 crystals with such strongly damped phonons, it was typically a factor of 1.4 from the measured value, and mostly too low. None of those was a metal or a magnet, or held hydrogen."}, "notes": ["The crystal is taken as perfectly ordered, and any mixing of its elements on one kind of site, as in a solid solution, would usually lower the conductivity, and greatly if their masses differ widely.", "The conductivity is a mean over directions, for the perfect lattice as it is at 0 K, whether or not that survives to this temperature.", "The force constants were fitted to the forces in 40 randomly displaced supercells, with Born charges found by perturbation theory with PBEsol+U, on the crystal as relaxed in that, with a U of 2.8 eV on Cr.", "The strongest bonds set the cubic forces' share, which says little of a loosely held atom.", "The carriers' medians are weighted by the heat that each mode carries, and that of the free path needn't be the product of the other two. These medians follow whichever modes still carry the heat, so more scattering can raise them.", "Branches are counted from the lowest at each wavevector.", "The phonons' mesh has 405 wavevectors, and a listed mode's share of the heat is that of all its equivalent wavevectors together. The modes nearest Γ also stand for the longer waves that the mesh misses, so their shares, and those of the lowest frequencies, depend on the mesh.", "Tunnelling between branches is in the conductivity, and is left out of the shares of the heat and of the medians.", "The heat capacity and the diffusivity too are the vibrations' alone.", "Wavevectors q are in the reciprocal axes of the conventional cell.", "The values leave out spin–orbit coupling.", "The remaining notes are on the crystal's structure and ground state.", "In our tests on oxides, the gap in r²SCAN with a U missed measured ones by 0.5 eV on average, and was about as often too wide as too narrow.", "r²SCAN+U can choose the wrong magnetic order, or give one to a crystal that really has none."], "caution": "Some of these results are doubtful; see the notes after them.", "values": {"conductivity_W_per_m_K": 4.1, "conductivity_by_axis_W_per_m_K": {"a": 3.8, "b": 3.8, "c": 4.7}, "isotopically_pure_conductivity_W_per_m_K": 4.1, "conductivity_in_100_nm_grains_W_per_m_K": 3.1, "conductivity_by_axis_within_one_100_nm_grain_W_per_m_K": {"a": 3.0, "b": 3.0, "c": 3.3}, "frequency_below_which_heat_is_carried_in_100_nm_grains_cm-1": {"50%": 86, "90%": 283}, "percent_of_heat_by_the_lowest_three_branches_in_100_nm_grains": 43, "lattice_thermal_diffusivity_mm2_per_s": 1.2, "isochoric_heat_capacity_MJ_per_m3_K": 3.34, "heat_carriers": {"median_free_path_nm": 21, "median_speed_km_per_s": 3.4, "median_lifetime_ps": 5.1, "percent_of_heat_capacity_that_carries_half_the_heat": 0.38}, "frequency_below_which_heat_is_carried_cm-1": {"50%": 73, "90%": 237}, "percent_of_heat_by_frequency_cm-1": {"0 to 50": 32, "50 to 100": 40, "100 to 150": 9, "150 to 200": 5, "200 to 250": 4, "250 to 300": 3, "300 to 350": 2, "over 350": 4}, "percent_of_heat_by_branch": {"1": 24, "2": 15, "3": 10, "4": 5, "5": 24, "6": 2, "7 to 54": 19}, "modes_that_carry_the_most_heat": [{"branch": 1, "at": "q = (1/9, 0, 0)", "equivalent_wavevectors": 4, "frequency_cm-1": 31, "speed_km_per_s": 3.7, "lifetime_ps": 54, "percent_of_heat": 8.4}, {"branch": 5, "at": "q = (0, 0, 1/5)", "equivalent_wavevectors": 2, "frequency_cm-1": 59, "speed_km_per_s": 8.0, "lifetime_ps": 25, "percent_of_heat": 8.0}, {"branch": 5, "at": "q = (1/9, 0, 1/5)", "equivalent_wavevectors": 8, "frequency_cm-1": 78, "speed_km_per_s": 6.9, "lifetime_ps": 7.9, "percent_of_heat": 7.1}, {"branch": 1, "at": "q = (1/9, 0, 1/5)", "equivalent_wavevectors": 8, "frequency_cm-1": 40, "speed_km_per_s": 3.4, "lifetime_ps": 19, "percent_of_heat": 3.9}, {"branch": 3, "at": "q = (1/9, 0, 0)", "equivalent_wavevectors": 4, "frequency_cm-1": 49, "speed_km_per_s": 5.8, "lifetime_ps": 9.6, "percent_of_heat": 3.7}, {"branch": 1, "at": "q = (0, 0, 1/5)", "equivalent_wavevectors": 2, "frequency_cm-1": 28, "speed_km_per_s": 3.5, "lifetime_ps": 44, "percent_of_heat": 2.8}, {"branch": 2, "at": "q = (0, 0, 1/5)", "equivalent_wavevectors": 2, "frequency_cm-1": 28, "speed_km_per_s": 3.5, "lifetime_ps": 44, "percent_of_heat": 2.8}, {"branch": 2, "at": "q = (1/9, 0, 0)", "equivalent_wavevectors": 4, "frequency_cm-1": 44, "speed_km_per_s": 5.2, "lifetime_ps": 7.8, "percent_of_heat": 2.4}], "heat_capacity_weighted_anharmonic_linewidth_percent_of_frequency": 5.0, "cubic_forces_at_classical_thermal_displacements_percent_of_harmonic": 20, "four_phonon_percent_of_heat_carrying_phonons_scattering": 12, "tunnelling_percent_of_conductivity": 18}, "structure": {"cell": {"a": 4.714, "c": 9.263}, "sites": [["Cr", "2a", 0, 0, 0], ["Hf", "2a", 0, 0, 0.3306], ["Nb", "2a", 0, 0, 0.6657], ["O", "4c", 0.1889, 0.1889, 0.8331], ["O", "4c", 0.1985, 0.1985, 0.5079], ["O", "4c", 0.1997, 0.1997, 0.1618]], "relaxed_in": "r²SCAN+U (U = 1 eV on Cr)", "starting_structure": "a calculated one from the Alexandria database"}, "ground_state": {"method": "r²SCAN+U", "program": "dft", "energy_above_hull_meV_per_atom": 31, "magnetic_order": "antiferromagnetic"}, "notes_on_the_results": {"notes": ["The forces are those of the antiferromagnetic state that was calculated, at 0 K. Its spins then have less symmetry than the crystal, so the fit averages the force constants over their domains, and misses the harmonic forces by 1.2%. Heat that the spins carry is left out, and so is their scattering of phonons. That scattering would lower the lattice's part, above all where the spins are disordered. In our test at 300 K, MnF₂, MnO and MnTe, and NiO and Fe₂O₃ with a U, came out at 0.7 to 1.4 times their measured conductivities, but Cr₂O₃ at 3.4 times.", "The conductivity would be 11% higher without four-phonon scattering, and unchanged in the relaxation-time approximation.", "Our own correction for the longest sound waves, which phono3py's mesh samples poorly, gives 15% of the conductivity.", "The grains' walls are taken to scatter every phonon. The conductivity in grains includes 0.76 W/(m K) of tunnelling, which was calculated again with the walls' scattering added to the modes' widths. The values by axis within one grain include tunnelling.", "Tunnelling isn't calculated again for the mean values without four-phonon scattering and with one isotope of each element, but is held at 0.76 W/(m K).", "By the fitted force constants, the lowest optical mode at Γ is 57 cm⁻¹, moving the atoms mostly perpendicular to c, with 68% of its kinetic energy on Hf and 29% on Nb; and the lowest mode of the waves that double the cell, at M, is 44 cm⁻¹, moving the atoms mostly perpendicular to c, with 70% of its kinetic energy on Hf and 24% on Nb. A mode can be low because its atoms are heavy, so these shares needn't show which atom is held most loosely.", "At 600 K its phonons are strongly damped. Heat then also shifts their frequencies, which is left out, and can change the value by a third or more.", "A separate calculation of its harmonic spectrum, by frozen waves, found no imaginary mode at its own wavevectors."]}, "run_times": {"this_property": ["Drawing of randomly displaced supercells: 4 s on 4 vCPUs (AMD EPYC).", "r²SCAN+U single point, 44 runs (spin-polarised): from 30 s (108 atoms, 3 k-points) to 1.7 min (180 atoms, 4 k-points) on 16 vCPUs (AMD EPYC), summing to 42 min.", "PBEsol+U single point (36 atoms, 24 k-points, spin-polarised): 37 s on 4 vCPUs (AMD EPYC).", "PBEsol+U single point (36 atoms, 90 k-points, spin-polarised): 37 s on 16 vCPUs (AMD EPYC).", "PBEsol+U relaxation (36 atoms, 24 k-points, spin-polarised, 6 steps): 27 s on 16 vCPUs (AMD EPYC).", "PBEsol+U single point with band energies, 3 runs (36 atoms, 90 k-points, spin-polarised): from 50 s (bands at 20 k-points) to 81 s (bands at 71 k-points) on 16 vCPUs (AMD EPYC), summing to 3.1 min.", "PBEsol+U DFPT permittivity and Born charges with their ground state (36 atoms, 32 k-points, further k-points of its own for the field's response, spin-polarised): 81 s on 16 vCPUs (AMD EPYC).", "phono3py and FourPhonon, phonon Boltzmann transport with three-phonon scattering and randomly sampled four-phonon processes, after a fit of force constants to given forces (18 atoms, 405 three-phonon q-points): 5.1 min on 16 vCPUs (AMD EPYC).", "Together these used 14 vCPU-hours."]}}